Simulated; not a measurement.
{"formula": "SrZn2AlGe", "space_group": "Imm2", "property": "electric field gradients and quadrupole couplings", "method": {"name": "r²SCAN", "program": "dft", "known_error": "In our tests on 74 crystals, 83 quadrupole couplings of various elements lay typically 10% from the measured ones, and within 25% four times in five, though small ones can be far off."}, "notes": ["The gradients are for atoms at rest. Vzz is the tensor's principal value of largest size. A coupling is the size of eQVzz/h, for the isotope's tabulated quadrupole moment Q (Stone, IAEA, INDC(NDS)-0833, 2021). A site's number counts its element's sites in the structure's order."], "caution": "Some of these results are doubtful; see the notes after them.", "structure": {"cell": {"a": 4.198, "b": 4.29, "c": 11.145}, "sites": [["Sr", "2a", 0, 0, 0], ["Zn", "2a", 0, 0, 0.3808], ["Zn", "2b", 0, 0.5, 0.7517], ["Al", "2b", 0, 0.5, 0.2513], ["Ge", "2a", 0, 0, 0.61]], "relaxed_in": "r²SCAN", "starting_structure": "a calculated one from the Alexandria database"}, "values": {"sites": {"Sr": {"Vzz_1e21_V_per_m2": 2.21, "asymmetry": 0.07, "isotope": "87Sr", "quadrupole_coupling_size_MHz": 16.3, "highest_NQR_line_MHz": 2.72}, "Zn1": {"Vzz_1e21_V_per_m2": 0.73, "asymmetry": 0.19, "isotope": "67Zn", "quadrupole_coupling_size_MHz": 2.15, "highest_NQR_line_MHz": 0.64}, "Zn2": {"Vzz_1e21_V_per_m2": -3.12, "asymmetry": 0.42, "isotope": "67Zn", "quadrupole_coupling_size_MHz": 9.21, "highest_NQR_line_MHz": 2.68}, "Al": {"Vzz_1e21_V_per_m2": -1.85, "asymmetry": 0.5, "Vzz_axis": "along c", "isotope": "27Al", "quadrupole_coupling_size_MHz": 6.55, "highest_NQR_line_MHz": 1.88}, "Ge": {"Vzz_1e21_V_per_m2": -0.86, "asymmetry": 0.11, "isotope": "73Ge", "quadrupole_coupling_size_MHz": 4.09, "highest_NQR_line_MHz": 0.681}}}, "ground_state": {"method": "r²SCAN", "program": "dft", "energy_above_hull_meV_per_atom": 11, "magnetic_order": "none"}, "notes_on_the_results": {"notes": ["By Löwdin's projections, Al's p orbital along the axis of Vzz holds 0.89 electrons, and the two across it 0.85 each on average. These counts move charge from anions to cations, so they compare only between sites with like neighbours, and to about 0.03 electron. In our tests an imbalance of under 0.2 electron followed the gradient poorly.", "At Sr, Zn1, Zn2 and Ge, a coarser mesh of k-points may change the gradient by up to a quarter, or by 0.04 × 10²¹ V/m² where it is small."]}, "run_times": {"this_property": ["r²SCAN single point with electric field gradients (5 atoms, 4,000 k-points): 21 s on 16 vCPUs (AMD EPYC).", "r²SCAN single point with electric field gradients (5 atoms, 1,944 k-points): 64 s on 4 vCPUs (AMD EPYC).", "r²SCAN single point (5 atoms, 864 k-points): 29 s on 4 vCPUs (AMD EPYC).", "Together these used 12 vCPU-minutes."]}}